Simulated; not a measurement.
{"material": "amorphous SiO₂/largely crystalline HfO₂ with an oxide layer of 75% Lu and 25% Zr", "family": "dipole layers between amorphous silica and largely crystalline hafnia", "design": {"dopant": "Lu", "codopant": "Zr", "share": 25}, "added_cations_1e14_per_cm2": {"Lu": 5.44, "Zr": 1.81}, "method": "Learned potentials made this structure. NEP89 quenched the two films, and PET-MAD relaxed them, and then, with every mass set to 25 u, melted the middle of the stack at 5000 K, held it at 3200 K for 4.5 ps, cooled it to 1400 K in 9 ps and then to 100 K, and relaxed it. r²SCAN at 500 eV (PAW, Γ point, dipole correction) then relaxed it for up to 12 steps, towards 0.12 eV/Å. Atoms tagged 0 stayed where the potentials put them, and those tagged 2 moved as one body. The undoped stacks' and crystalline oxides' values were calculated beforehand in the DFT code, with the same PAW files. A threshold shift is the vacuum step of a blank, which is the same stack with a layer of HfO₂, less this stack's.", "check_against_measurements": "This method missed its check: for six elements, differences between mean shifts were 0.32 V off, where 0.25 was allowed and predicting no change gives 0.44. That supports a large change's direction, and not its size. The other quantities are unchecked. No measured shift was compared for Lu. No measured shift was compared for Zr.", "limits": "There is no silicon channel, gate metal or fixed charge, and the layer was put at the interface by hand. The potentials have no explicit long-range electrostatics. PET-MAD's energies favour large dipoles more than r²SCAN's do, so it probably exaggerates differences between layers. The slab's free faces can set its gap. The melt's height is fixed by an assumed volume for each oxide, which the added thickness mostly repeats.", "note": "This is one small glass. Its step scatters from glass to glass by 0.6 to 1.2 V, depending on the layer, so only the mean of many is a prediction. A state's shares are as the DFT code divides it among the atoms, and another division would give other shares.", "zero_of_the_shifts": "The blank only adds HfO₂ to HfO₂, which should shift nothing, yet its vacuum step lies 0.26 ± 0.05 V from that of the stack with no layer, for an unknown cause. So the zero of these shifts is unsure by about that much, and those from the blank were mostly more negative than the measured ones. This layer's mean shift is negative from the blank and positive from the stack with no layer, so the calculation doesn't show which way it moves a threshold.", "threshold_shift_of_all_cells_V": {"mean": -0.255, "standard_error": 0.071, "cells": 127, "mean_from_the_stack_with_no_layer": 0.009}, "r2SCAN": {"vacuum_step_hafnia_less_silica_eV": -0.359, "slab_gap_eV": 3.937, "highest_filled_state_shares": {"O": 0.94, "Si": 0.0, "Hf": 0.06, "Lu": 0.0, "Zr": 0.0}, "lowest_empty_state_shares": {"O": 0.55, "Si": 0.05, "Hf": 0.08, "Lu": 0.27, "Zr": 0.05}, "threshold_shift_V": -1.316, "largest_force_left_eV_per_angstrom": 0.41, "dopants": {"Lu": {"effective_coordination_number": 5.29, "oxygen_bond_angstrom": 2.211, "share_of_its_oxygens_on_Si": 0.37, "share_of_its_oxygens_on_Hf": 0.7}, "Zr": {"effective_coordination_number": 4.66, "oxygen_bond_angstrom": 2.066, "share_of_its_oxygens_on_Si": 0.18, "share_of_its_oxygens_on_Hf": 0.73}}, "Si_O_Si_bridges": 42, "oxygens_on_one_Si": 11, "O_O_bonds": 0}, "structure_from_the_learned_potentials": {"cell_angstrom": [10.5, 10.5, 29.0], "elements": "O O O Si O O O Si Si Si O O O O Si O O O O O O O O O O Si Si O O O Si Si O Si O O Si O O O Si Si Si O Si O O Si O O O O O O O O Si O Si O O Si Si O Si O Si Si O Si O O O Hf O O Hf O O Hf O O O Hf O O Hf Hf Hf O O Hf Hf O O O Hf Hf O O O O O O O Hf O Hf Hf Hf O O O O O O O Hf O O Hf O O Hf O Hf O O O Hf Hf O Hf O O O O O O O O Hf Hf O O O O Lu Lu O O Lu O O Lu Zr O O Lu Lu O O O Zr O", "tags": "100111011010110110000010100110101110001000001010011100100010110000110111221221111112122221112211212222122111121212221111221121111111212112222121111111111111111111111", "positions_angstrom": [[8.574, 9.809, 11.622], [8.244, 7.063, 5.118], [1.873, 1.411, 6.937], [5.255, 3.874, 14.364], [1.457, 4.821, 12.303], [2.131, 5.985, 10.076], [1.326, 9.439, 7.206], [7.831, 6.379, 10.802], [10.059, 2.777, 9.545], [7.905, 9.722, 8.414], [9.362, 4.329, 17.995], [9.821, 8.393, 6.396], [6.032, 10.14, 12.286], [5.48, 5.42, 14.555], [4.308, 3.884, 6.326], [1.394, 1.769, 14.172], [5.731, 3.599, 10.113], [9.495, 9.501, 8.743], [7.973, 9.884, 5.203], [5.726, 4.216, 5.603], [7.394, 2.097, 5.47], [3.8, 10.243, 7.432], [2.728, 10.41, 12.354], [7.485, 3.846, 7.52], [7.492, 6.023, 9.262], [7.238, 3.66, 5.907], [0.405, 1.994, 6.687], [0.925, 3.424, 10.103], [9.282, 6.775, 11.173], [1.698, 5.361, 7.673], [5.182, 7.341, 11.856], [2.68, 9.256, 8.054], [3.338, 3.781, 10.528], [2.539, 9.137, 11.219], [9.555, 1.515, 10.376], [7.784, 0.582, 7.533], [1.443, 4.853, 6.143], [3.001, 4.612, 5.632], [5.384, 3.539, 12.753], [8.394, 4.509, 5.128], [8.338, 4.94, 8.378], [3.43, 1.327, 7.327], [1.965, 6.646, 8.612], [0.536, 7.417, 8.669], [7.045, 9.526, 11.246], [4.382, 4.26, 7.93], [9.102, 4.083, 9.502], [0.031, 8.687, 7.799], [7.431, 8.528, 7.375], [2.453, 9.6, 9.665], [4.028, 8.396, 11.415], [5.53, 7.676, 13.369], [0.649, 3.451, 6.05], [0.347, 5.81, 5.339], [6.903, 9.838, 9.664], [4.195, 2.248, 6.239], [9.213, 5.822, 5.654], [9.158, 5.789, 7.281], [5.758, 4.467, 11.494], [9.852, 1.128, 5.806], [4.828, 5.844, 11.4], [1.413, 0.304, 13.426], [8.248, 0.815, 5.979], [3.086, 7.684, 7.994], [8.273, 8.459, 5.96], [10.147, 2.132, 8.082], [1.917, 4.51, 10.766], [4.318, 3.362, 9.3], [3.798, 1.894, 8.799], [9.318, 0.775, 11.793], [1.422, 8.206, 11.806], [6.724, 7.75, 11.139], [9.433, 1.035, 21.606], [5.51, 9.872, 22.307], [1.994, 8.685, 17.771], [4.236, 2.729, 23.504], [5.709, 6.192, 21.994], [0.197, 9.674, 19.565], [10.165, 8.142, 16.516], [4.845, 4.365, 19.301], [9.484, 0.314, 14.987], [6.848, 4.889, 18.688], [5.192, 3.388, 17.429], [3.129, 7.755, 23.251], [5.908, 9.21, 20.291], [1.341, 4.405, 21.811], [5.603, 2.659, 21.964], [8.063, 0.992, 23.142], [0.672, 6.401, 21.794], [3.869, 8.516, 15.509], [4.924, 0.51, 17.734], [5.507, 9.458, 16.542], [2.889, 4.408, 23.114], [3.69, 9.71, 23.699], [9.187, 3.886, 21.261], [7.503, 6.77, 20.908], [0.271, 2.603, 22.071], [1.501, 0.556, 18.705], [6.308, 8.14, 22.796], [7.158, 5.98, 23.492], [4.095, 4.312, 21.468], [6.623, 4.378, 21.587], [5.031, 8.113, 18.014], [9.023, 9.513, 23.104], [1.435, 8.35, 22.341], [0.328, 7.604, 18.797], [5.432, 2.579, 19.934], [1.874, 8.112, 15.867], [4.171, 1.919, 16.494], [8.284, 7.614, 22.666], [0.255, 0.291, 12.336], [9.432, 2.662, 23.624], [1.562, 9.61, 14.519], [1.758, 2.738, 23.676], [1.859, 6.164, 23.555], [1.413, 0.746, 22.136], [2.965, 10.117, 19.686], [6.763, 7.746, 19.148], [0.126, 5.631, 19.848], [5.146, 6.381, 19.869], [0.02, 9.842, 21.543], [4.163, 7.782, 21.593], [7.746, 5.439, 16.113], [0.103, 1.784, 15.894], [6.447, 0.049, 23.882], [7.364, 3.563, 17.112], [9.772, 7.882, 21.158], [0.974, 2.347, 19.513], [2.243, 1.541, 17.002], [3.612, 8.282, 19.58], [8.8, 9.705, 16.612], [4.682, 0.509, 15.105], [8.195, 4.306, 22.989], [3.764, 3.409, 14.872], [6.726, 0.931, 21.578], [1.936, 7.266, 20.038], [7.704, 2.079, 18.283], [6.957, 2.745, 23.472], [9.588, 6.038, 23.002], [4.113, 0.933, 21.628], [4.314, 6.02, 23.513], [8.581, 5.145, 19.673], [2.988, 1.128, 23.275], [2.976, 4.418, 18.619], [8.474, 1.784, 12.647], [8.863, 2.762, 15.734], [1.37, 6.382, 14.727], [9.869, 5.826, 16.139], [6.455, 0.786, 19.269], [1.029, 6.189, 17.49], [8.738, 7.02, 18.656], [1.906, 4.236, 14.403], [7.096, 0.178, 16.027], [6.27, 2.941, 15.209], [0.234, 6.749, 12.676], [7.132, 6.626, 14.67], [0.795, 3.829, 16.143], [7.475, 9.449, 18.216], [7.667, 1.474, 14.502], [4.395, 9.598, 13.612], [7.084, 8.236, 15.789], [10.287, 0.489, 17.393], [7.208, 5.2, 11.759], [1.066, 4.248, 18.487], [9.085, 6.545, 14.093]]}, "structure_after_r2SCAN": {"cell_angstrom": [10.5, 10.5, 29.0], "elements": "O O O Si O O O Si Si Si O O O O Si O O O O O O O O O O Si Si O O O Si Si O Si O O Si O O O Si Si Si O Si O O Si O O O O O O O O Si O Si O O Si Si O Si O Si Si O Si O O O Hf O O Hf O O Hf O O O Hf O O Hf Hf Hf O O Hf Hf O O O Hf Hf O O O O O O O Hf O Hf Hf Hf O O O O O O O Hf O O Hf O O Hf O Hf O O O Hf Hf O Hf O O O O O O O O Hf Hf O O O O Lu Lu O O Lu O O Lu Zr O O Lu Lu O O O Zr O", "tags": "100111011010110110000010100110101110001000001010011100100010110000110111221221111112122221112211212222122111121212221111221121111111212112222121111111111111111111111", "positions_angstrom": [[8.692, 9.74, 11.579], [8.244, 7.063, 5.118], [1.873, 1.411, 6.937], [5.584, 3.779, 14.291], [1.556, 4.864, 12.332], [2.176, 5.998, 10.068], [1.326, 9.439, 7.206], [7.938, 6.344, 10.822], [10.087, 2.778, 9.558], [7.905, 9.722, 8.414], [9.859, 4.153, 17.98], [9.821, 8.393, 6.396], [6.099, 10.087, 12.252], [5.842, 5.326, 14.445], [4.308, 3.884, 6.326], [1.715, 1.81, 14.08], [5.754, 3.603, 10.067], [9.495, 9.501, 8.743], [7.973, 9.884, 5.203], [5.726, 4.216, 5.603], [7.394, 2.097, 5.47], [3.8, 10.243, 7.432], [2.864, 10.451, 12.248], [7.485, 3.846, 7.52], [7.568, 6.068, 9.266], [7.238, 3.66, 5.907], [0.405, 1.994, 6.687], [0.93, 3.492, 10.098], [9.393, 6.685, 11.252], [1.698, 5.361, 7.673], [5.327, 7.316, 11.981], [2.68, 9.256, 8.054], [3.362, 3.794, 10.535], [2.666, 9.113, 11.226], [9.649, 1.524, 10.441], [7.784, 0.582, 7.533], [1.443, 4.853, 6.143], [3.001, 4.612, 5.632], [5.553, 3.426, 12.69], [8.394, 4.509, 5.128], [8.338, 4.94, 8.378], [3.43, 1.327, 7.327], [1.965, 6.646, 8.612], [0.536, 7.417, 8.669], [7.142, 9.479, 11.258], [4.382, 4.26, 7.93], [9.086, 4.048, 9.484], [0.031, 8.687, 7.799], [7.431, 8.528, 7.375], [2.53, 9.567, 9.672], [4.126, 8.316, 11.493], [5.719, 7.698, 13.481], [0.649, 3.451, 6.05], [0.347, 5.81, 5.339], [6.944, 9.804, 9.684], [4.195, 2.248, 6.239], [9.213, 5.822, 5.654], [9.158, 5.789, 7.281], [5.873, 4.421, 11.474], [9.852, 1.128, 5.806], [4.954, 5.811, 11.539], [1.608, 0.325, 13.387], [8.248, 0.815, 5.979], [3.086, 7.684, 7.994], [8.273, 8.459, 5.96], [10.147, 2.132, 8.082], [1.949, 4.539, 10.785], [4.325, 3.362, 9.304], [3.798, 1.894, 8.799], [9.413, 0.709, 11.82], [1.512, 8.23, 11.818], [6.843, 7.7, 11.196], [10.135, 1.02, 21.521], [6.212, 9.857, 22.222], [2.358, 8.924, 17.713], [4.938, 2.714, 23.419], [6.411, 6.177, 21.909], [0.679, 9.752, 19.484], [10.551, 8.372, 16.585], [5.419, 4.341, 19.26], [9.949, 0.385, 15.06], [7.463, 4.702, 18.662], [5.747, 3.35, 17.395], [3.831, 7.74, 23.166], [6.355, 9.218, 20.154], [2.043, 4.39, 21.726], [6.305, 2.644, 21.879], [8.765, 0.977, 23.057], [1.374, 6.386, 21.709], [4.146, 8.471, 15.501], [5.471, 0.435, 17.62], [5.788, 9.306, 16.46], [3.591, 4.393, 23.028], [4.392, 9.695, 23.614], [9.868, 3.863, 21.189], [8.167, 6.801, 20.748], [0.973, 2.588, 21.986], [2.041, 0.641, 18.628], [7.011, 8.126, 22.711], [7.86, 5.965, 23.406], [4.798, 4.297, 21.383], [7.326, 4.363, 21.502], [5.298, 8.232, 18.083], [9.725, 9.498, 23.019], [2.137, 8.335, 22.256], [0.848, 7.7, 18.819], [6.186, 2.558, 19.832], [2.165, 8.133, 15.924], [4.716, 1.914, 16.429], [8.986, 7.599, 22.58], [0.357, 0.287, 12.398], [10.134, 2.647, 23.539], [1.967, 9.649, 14.462], [2.46, 2.723, 23.591], [2.562, 6.149, 23.47], [2.115, 0.731, 22.051], [3.424, 10.232, 19.714], [7.256, 7.639, 18.839], [0.716, 5.62, 19.752], [5.825, 6.304, 19.764], [0.723, 9.827, 21.458], [4.865, 7.767, 21.508], [8.141, 5.195, 15.979], [0.535, 1.936, 15.836], [7.149, 0.034, 23.797], [7.922, 3.458, 17.043], [10.466, 7.86, 21.03], [1.572, 2.448, 19.509], [2.825, 1.614, 16.995], [4.169, 8.452, 19.679], [9.315, 9.96, 16.814], [5.142, 0.456, 15.054], [8.897, 4.291, 22.904], [4.108, 3.403, 14.88], [7.428, 0.916, 21.492], [2.502, 7.325, 19.953], [8.107, 1.472, 17.465], [7.659, 2.73, 23.387], [10.29, 6.023, 22.916], [4.815, 0.918, 21.543], [5.016, 6.005, 23.428], [9.162, 5.114, 19.649], [3.691, 1.114, 23.19], [3.535, 4.488, 18.587], [8.482, 1.613, 12.707], [9.322, 2.831, 15.55], [1.55, 6.442, 14.695], [10.128, 6.066, 16.295], [6.963, 0.656, 19.17], [1.534, 6.396, 17.367], [9.308, 6.839, 18.39], [2.27, 4.372, 14.403], [7.592, -0.665, 15.609], [6.592, 2.826, 15.119], [0.333, 6.827, 12.799], [7.305, 6.624, 14.902], [1.315, 3.894, 16.183], [8.159, 9.416, 18.384], [8.004, 1.259, 14.649], [4.483, 9.623, 13.621], [7.075, 7.516, 16.652], [10.827, 0.758, 17.422], [7.346, 5.093, 11.678], [1.639, 4.254, 18.381], [9.226, 6.84, 14.283]]}, "run_times": ["melt and quench of 2 cells with the learned potential PET-MAD, 64 runs (165 atoms): 2,137 to 4,841 s each on 4 vCPUs (AMD EPYC, Intel Xeon).", "r²SCAN relaxation, 127 runs (165 atoms): 140 to 736 s each on 16 vCPUs (AMD EPYC, Intel Xeon).", "HSE06 single point, 4 runs (165 atoms): 404 to 910 s each on 16 vCPUs (AMD EPYC, Intel Xeon)."]}